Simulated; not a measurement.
{"formula": "Ca2Rh3", "space_group": "Immm", "property": "relaxed structure and formation energy", "method": {"name": "r²SCAN", "program": "dft", "known_error": "On alloys and other crystals with few anions or none in our tests, it missed measured formation enthalpies by 0.05 eV per atom and volumes by 1.5% on average. Its competing phases and elements may have used any of our builds. Put on one zero, their energies agreed within 0.13 meV per atom in nine of ten, but about one magnetic run in fifty ended in another state."}, "notes": ["A learned potential took the relaxation's first steps, and DFT finished it. No distortion of lower symmetry was looked for, except any that an order of spins or orbitals brings, so the crystal may be unstable against one.", "The hull is built from a list of measured and predicted phases of these elements, in the same method. Most of those were relaxed by a learned potential and then loosely by DFT, which in a few left the potential's cell as it was.", "In our tests the cohesive energies of 22 transition metals missed by 0.4 eV per atom on average, and a compound carries its elements' errors in proportion.", "The states at the Fermi level are averaged over about 0.1 eV.", "A label such as Rh1 counts that element's sites, in the structure's order.", "The formation energy is relative to fcc Ca and fcc Rh.", "Our list of phases has no other structure of this formula, so none was compared.", "The calculation leaves out spin–orbit coupling, which is strong on Rh, and can change or remove the moments, and with them the order and any gap.", "r²SCAN can give a metal moments that are too large, or that the real one lacks, and can choose the wrong order."], "values": {"formation_energy_eV_per_atom": -0.372, "energy_above_hull_meV_per_atom": 55, "cohesive_energy_eV_per_atom": 4.47, "band_gap_eV": 0.0, "states_at_fermi_level_per_eV_per_atom": 0.49, "unenhanced_sommerfeld_coefficient_mJ_per_K2_per_mol_of_atoms": 1.16, "density_g_per_cm3": 6.35, "volume_Å3_per_atom": 20.34, "magnetic_order": "antiferromagnetic", "kind_of_order_is_decided_in_this_method": true, "net_moment_μB_per_formula_unit": 0.0, "dimensions_of_bonding": 3, "is_polar": false, "nearest_neighbours_Å": {"Rh–Rh": 2.45, "Ca–Rh": 3.02}, "neighbours": {"Ca": "10 Rh (2 at 3.02, 6 at 3.10 and 2 at 3.51 Å) and 5 Ca (4 at 3.51 and 1 at 3.53 Å)", "Rh1": "4 Rh at 2.59 Å and 8 Ca (4 at 3.10 and 4 at 3.51 Å) [distorted icosahedron]", "Rh2": "4 Rh (1 at 2.45, 2 at 2.59 and 1 at 2.64 Å) and 6 Ca (2 at 3.02 and 4 at 3.10 Å)"}, "lowest_mixture_of_other_formulas": [{"formula": "CaRh2", "space_group": "P6_3/mmc", "share_of_atoms": 0.825, "formation_energy_eV_per_atom": -0.448, "structure_is_by_analogy": true}, {"formula": "Ca5Rh2", "space_group": "C2/c", "share_of_atoms": 0.175, "formation_energy_eV_per_atom": -0.333, "structure_is_from": "Alexandria"}], "energy_above_that_mixture_meV_per_atom": 55}, "structure": {"cell": {"a": 4.461, "b": 5.089, "c": 8.959}, "sites": [["Ca", "4i", 0, 0, 0.3029], ["Rh", "2b", 0, 0.5, 0.5], ["Rh", "4g", 0, 0.2596, 0]], "relaxed_in": "r²SCAN", "before_relaxation": {"source": "a calculated one from the Alexandria database", "space_group": "Immm", "cell": {"a": 4.424, "b": 5.239, "c": 8.938}, "sites": [["Ca", "4i", 0, 0, 0.2999], ["Rh", "2b", 0, 0.5, 0.5], ["Rh", "4g", 0, 0.2639, 0]]}}, "run_times": {"relaxation_and_ground_state": ["The learned potential PET-MAD, first guess at the structure, which DFT may not use (5 atoms): 22 s on 4 vCPUs (Intel Xeon).", "r²SCAN single point, 6 runs (5 atoms): from 9 s (120 k-points, spin-polarised) to 35 s (864 k-points, spin-polarised) on 4 vCPUs (Intel Xeon), summing to 2.1 min.", "r²SCAN single point, 10 runs (spin-polarised): from 5 s (10 atoms, 288 k-points, light settings) to 34 s (20 atoms, 144 k-points, light settings) on 16 vCPUs, summing to 2.6 min.", "r²SCAN relaxation, 2 runs (432 k-points, spin-polarised): 10 s (5 atoms, 5 steps) and 39 s (10 atoms, 4 steps) on 16 vCPUs (Intel Xeon).", "r²SCAN single point with band energies (10 atoms, 432 k-points, bands at 210 k-points, spin-polarised): 34 s on 16 vCPUs (Intel Xeon).", "Together these used 74 vCPU-minutes."]}}